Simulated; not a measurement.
{"formula": "C14H17IO3", "space_group": "P-1", "property": "electric field gradients and quadrupole couplings", "method": {"name": "r²SCAN+rVV10", "program": "dft", "known_error": "In our tests on 74 crystals, 83 quadrupole couplings of various elements lay typically 10% from the measured ones, and within 25% four times in five, though small ones can be far off."}, "notes": ["The gradients are for atoms at rest. Vzz is the tensor's principal value of largest size. A coupling is the size of eQVzz/h, for the isotope's tabulated quadrupole moment Q (Stone, IAEA, INDC(NDS)-0833, 2021). A site's number counts its element's sites in the structure's order.", "Spin–orbit coupling is left out, which can move the gradients at and beside I. In our tests it moved some heavy elements' by next to nothing, and Bi's in Bi₂Se₃ by over half.", "Our tests had no ²H. Where water or a CH₃, NH₃ or NH₄ group turns, a measured coupling is an average, and can be far smaller.", "The remaining notes are on the crystal's structure and ground state.", "In a crystal of molecules, the gap in r²SCAN+rVV10 was typically 35 to 45% narrower than by G₀W₀ in our tests."], "caution": "Some of these results are doubtful; see the notes after them.", "values": {"sites": {"C1": {"Vzz_1e21_V_per_m2": 1.37, "asymmetry": 0.15}, "C2": {"Vzz_1e21_V_per_m2": 3.02, "asymmetry": 0.17}, "C3": {"Vzz_1e21_V_per_m2": 2.12, "asymmetry": 0.31}, "C4": {"Vzz_1e21_V_per_m2": 1.06, "asymmetry": 0.24}, "C5": {"Vzz_1e21_V_per_m2": 2.7, "asymmetry": 0.05}, "C6": {"Vzz_1e21_V_per_m2": -0.85, "asymmetry": 0.9}, "C7": {"Vzz_1e21_V_per_m2": -3.87, "asymmetry": 0.4}, "C8": {"Vzz_1e21_V_per_m2": -3.53, "asymmetry": 0.98}, "C9": {"Vzz_1e21_V_per_m2": 2.96, "asymmetry": 0.19}, "C10": {"Vzz_1e21_V_per_m2": 2.12, "asymmetry": 0.27}, "C11": {"Vzz_1e21_V_per_m2": 2.79, "asymmetry": 0.82}, "C12": {"Vzz_1e21_V_per_m2": 5.04, "asymmetry": 0.04}, "C13": {"Vzz_1e21_V_per_m2": 1.19, "asymmetry": 0.41}, "C14": {"Vzz_1e21_V_per_m2": -2.62, "asymmetry": 0.97}, "H1": {"Vzz_1e21_V_per_m2": 2.9, "asymmetry": 0.07, "isotope": "2H", "quadrupole_coupling_size_MHz": 0.2, "highest_NQR_line_MHz": 0.153}, "H2": {"Vzz_1e21_V_per_m2": 2.82, "asymmetry": 0.02, "isotope": "2H", "quadrupole_coupling_size_MHz": 0.195, "highest_NQR_line_MHz": 0.148}, "H3": {"Vzz_1e21_V_per_m2": 2.85, "asymmetry": 0.07, "isotope": "2H", "quadrupole_coupling_size_MHz": 0.197, "highest_NQR_line_MHz": 0.151}, "H4": {"Vzz_1e21_V_per_m2": 2.76, "asymmetry": 0.04, "isotope": "2H", "quadrupole_coupling_size_MHz": 0.191, "highest_NQR_line_MHz": 0.145}, "H5": {"Vzz_1e21_V_per_m2": 2.82, "asymmetry": 0.04, "isotope": "2H", "quadrupole_coupling_size_MHz": 0.195, "highest_NQR_line_MHz": 0.149}, "H6": {"Vzz_1e21_V_per_m2": 2.82, "asymmetry": 0.04, "isotope": "2H", "quadrupole_coupling_size_MHz": 0.195, "highest_NQR_line_MHz": 0.148}, "H7": {"Vzz_1e21_V_per_m2": 2.84, "asymmetry": 0.04, "isotope": "2H", "quadrupole_coupling_size_MHz": 0.196, "highest_NQR_line_MHz": 0.149}, "H8": {"Vzz_1e21_V_per_m2": 2.81, "asymmetry": 0.08, "isotope": "2H", "quadrupole_coupling_size_MHz": 0.194, "highest_NQR_line_MHz": 0.15}, "H9": {"Vzz_1e21_V_per_m2": 2.82, "asymmetry": 0.04, "isotope": "2H", "quadrupole_coupling_size_MHz": 0.195, "highest_NQR_line_MHz": 0.148}, "H10": {"Vzz_1e21_V_per_m2": 2.73, "asymmetry": 0.09, "isotope": "2H", "quadrupole_coupling_size_MHz": 0.189, "highest_NQR_line_MHz": 0.146}, "H11": {"Vzz_1e21_V_per_m2": 2.79, "asymmetry": 0.03, "isotope": "2H", "quadrupole_coupling_size_MHz": 0.193, "highest_NQR_line_MHz": 0.146}, "H12": {"Vzz_1e21_V_per_m2": 2.88, "asymmetry": 0.07, "isotope": "2H", "quadrupole_coupling_size_MHz": 0.199, "highest_NQR_line_MHz": 0.152}, "H13": {"Vzz_1e21_V_per_m2": 2.9, "asymmetry": 0.08, "isotope": "2H", "quadrupole_coupling_size_MHz": 0.2, "highest_NQR_line_MHz": 0.154}, "H14": {"Vzz_1e21_V_per_m2": 2.78, "asymmetry": 0.09, "isotope": "2H", "quadrupole_coupling_size_MHz": 0.192, "highest_NQR_line_MHz": 0.148}, "H15": {"Vzz_1e21_V_per_m2": 2.74, "asymmetry": 0.03, "isotope": "2H", "quadrupole_coupling_size_MHz": 0.189, "highest_NQR_line_MHz": 0.144}, "H16": {"Vzz_1e21_V_per_m2": 2.74, "asymmetry": 0.09, "isotope": "2H", "quadrupole_coupling_size_MHz": 0.189, "highest_NQR_line_MHz": 0.146}, "H17": {"Vzz_1e21_V_per_m2": 2.78, "asymmetry": 0.05, "isotope": "2H", "quadrupole_coupling_size_MHz": 0.192, "highest_NQR_line_MHz": 0.147}, "O1": {"Vzz_1e21_V_per_m2": 18.0, "asymmetry": 0.85, "isotope": "17O", "quadrupole_coupling_size_MHz": 11.1, "highest_NQR_line_MHz": 3.01}, "O2": {"Vzz_1e21_V_per_m2": -15.1, "asymmetry": 0.07, "isotope": "17O", "quadrupole_coupling_size_MHz": 9.32, "highest_NQR_line_MHz": 2.79}, "O3": {"Vzz_1e21_V_per_m2": 15.6, "asymmetry": 0.36, "isotope": "17O", "quadrupole_coupling_size_MHz": 9.63, "highest_NQR_line_MHz": 2.82}, "I": {"Vzz_1e21_V_per_m2": 108, "asymmetry": 0.13, "Vzz_axis": "towards a neighbouring C", "isotope": "127I", "quadrupole_coupling_size_MHz": 1800, "highest_NQR_line_MHz": 538}}}, "structure": {"cell": {"a": 8.299, "b": 8.906, "c": 10.373, "alpha": 77.6, "beta": 65.44, "gamma": 82.75}, "sites": [["C", "2i", 0.0001, 0.1862, 0.3795], ["C", "2i", 0.0667, 0.2687, 0.7981], ["C", "2i", 0.0867, 0.3434, 0.6605], ["C", "2i", 0.1471, 0.3137, 0.1227], ["C", "2i", 0.1599, 0.1307, 0.8188], ["C", "2i", 0.1796, 0.2142, 0.2503], ["C", "2i", 0.2029, 0.2792, 0.5423], ["C", "2i", 0.2549, 0.0558, 0.2132], ["C", "2i", 0.2738, 0.0681, 0.6993], ["C", "2i", 0.2972, 0.1416, 0.5604], ["C", "2i", 0.3027, 0.294, 0.2885], ["C", "2i", 0.3649, 0.814, 0.2933], ["C", "2i", 0.4191, 0.7328, 0.9349], ["C", "2i", 0.4741, 0.3172, 0.2057], ["H", "2i", 0.0228, 0.6811, 0.1097], ["H", "2i", 0.0162, 0.1227, 0.4757], ["H", "2i", 0.0124, 0.449, 0.6425], ["H", "2i", 0.0813, 0.8793, 0.6466], ["H", "2i", 0.07, 0.7044, 0.5973], ["H", "2i", 0.0507, 0.2606, 0.1021], ["H", "2i", 0.093, 0.4269, 0.1483], ["H", "2i", 0.1463, 0.0745, 0.9261], ["H", "2i", 0.2678, 0.3282, 0.0246], ["H", "2i", 0.2622, 0.7542, 0.2871], ["H", "2i", 0.2981, 0.7971, 0.9348], ["H", "2i", 0.3477, 0.9608, 0.7132], ["H", "2i", 0.3845, 0.0917, 0.4677], ["H", "2i", 0.3935, 0.7603, 0.3863], ["H", "2i", 0.3784, 0.633, 0.0222], ["H", "2i", 0.4851, 0.8157, 0.1949], ["H", "2i", 0.4912, 0.8066, 0.9618], ["O", "2i", 0.2182, 0.3616, 0.4093], ["O", "2i", 0.2626, 0.0104, 0.1088], ["O", "2i", 0.3035, 0.9693, 0.3144], ["I", "2i", 0.3833, 0.5597, 0.7259]], "relaxed_in": "r²SCAN+rVV10", "starting_structure": "a measured one from the Crystallography Open Database"}, "ground_state": {"method": "r²SCAN+rVV10", "program": "dft", "energy_above_hull_meV_per_atom": 197, "magnetic_order": "none"}, "notes_on_the_results": {"notes": ["By Löwdin's projections, I's p orbital along the axis of Vzz holds 1.11 electrons, and the two across it 1.94 each on average. These counts move charge from anions to cations, so they compare only between sites with like neighbours, and to about 0.03 electron. In our tests such counts followed large changes of a gradient, but not always those of about 10%.", "Where the asymmetry is near 1, Vzz's sign and axis say little."]}, "run_times": {"this_property": ["r²SCAN+rVV10 single point with electric field gradients (70 atoms, 72 k-points): 56 s on 16 vCPUs (Intel Xeon).", "r²SCAN+rVV10 single point (70 atoms, 72 k-points): 57 s on 16 vCPUs (Intel Xeon).", "Together these used 30 vCPU-minutes."]}}